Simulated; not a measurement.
{"material": "amorphous As₂₆Ge₁₄S₆₀", "nominal_atomic_percent": {"As": 26.0, "Ge": 14.0, "S": 60.0}, "how_its_cells_were_made": "A learned potential (a NEP) cooled 6 melts of about 100 atoms (starting temperature 1200 K) at 0.7 K/ps, under 0.3 GPa, and another, PET-MAD, annealed them. VASP, in r²SCAN+rVV10 without spin, then relaxed each glass's atoms and volume at 0 K. The melts were cooled under a load, which was chosen to bring six trial glasses near their measured densities. So fast a quench leaves more disorder than a real glass has, and the composition may really crystallise or unmix.", "cells": 6, "density": {"method": "The volume that VASP's r²SCAN+rVV10 gave after the learned potential's quench.", "known_error": "It was about 4% under the measured density in 32 chalcogenide glasses and films.", "g_per_cm3": 2.97}, "thermal_conductivity": {"method": "Calculated by the harmonic theory of Allen and Feldman, in r²SCAN+rVV10 without spin, by our plane-wave PAW DFT code. That relaxed each cell's atoms again at its volume, to 0.003 eV/Å, and found its force constants by perturbation theory, at 300 eV and Γ. They were interpolated to 4×4×4 wavevectors, with the long-ranged forces of the Born charges. Those forces are left out in cell 5, where the filled and empty levels at that k-point, which may be a defect's, lie within 0.5 eV, and the levels there are smeared by 0.05 eV. A mode's diffusivity sums its couplings to the others by the heat flux, and we gave that sum's delta function a Gaussian's standard deviation of 0.57 to 0.59 meV, which is four spacings of the lower half of the modes. The modes have Bose–Einstein statistics, and the structure is frozen at every temperature. Anharmonicity, the long free paths of sound waves, any electrons' heat and a film's interfaces are left out.", "known_error": "It usually reads low, and it failed its check on changes. For about 35 chalcogenide glasses and films at room temperature, it gave a median of about 0.75 of the measured value, and 0.6 to 1.15 for eight in ten. Most bulk selenides read about 0.7, as did Ge₂Sb₂Te₅, the best-measured film, while one laboratory's films and two Te-rich glasses mostly read high. It followed the changes among bulk Ge–Ga–Se glasses, but among like tellurides it did worse than assuming none. Other temperatures are unchecked, and many such glasses soften or crystallise below 600 K.", "numerical_tests": "In tests on about ten chalcogenide cells, another k-point moved the value at 300 K by up to 4%, and the recommended 500 eV by about 1% at most. Leaving out the Born charges' forces lowered it by 2 to 6%. VASP's force constants, with our own sum, gave 7% more in one cell. Twice the atoms moved GeSe₂'s by −1 ± 3%.", "cautions": ["Some of these results are doubtful; see the notes after them."], "at_300_k_w_per_m_k": 0.191, "its_standard_error_over_the_cells": 0.007, "by_cell_at_300_k_w_per_m_k": {"1": 0.216, "2": 0.207, "3": 0.194, "4": 0.177, "5": 0.168, "6": 0.185}, "thermal_diffusivity_at_300_k_mm2_per_s": 0.141, "by_temperature_w_per_m_k": {"100 K": 0.154, "150 K": 0.172, "200 K": 0.182, "250 K": 0.188, "300 K": 0.191, "400 K": 0.195, "500 K": 0.197, "600 K": 0.198}, "notes_on_the_results": {"cautions": ["In cells 3, 4 and 5, some interpolated modes away from Γ are imaginary, and are left out."]}}, "minimum_thermal_conductivity": {"method": "Cahill and Pohl's formula, for comparison, with the speeds of sound from Voigt's averages of VASP's r²SCAN+rVV10 elastic constants. For those a learned potential proposed how the ions follow a strain.", "known_error": "It reads high. For about 35 chalcogenides, the value at 300 K was a median 1.3 times the measured one, and 1.1 to 2.1 for eight in ten. Such cells' Young's moduli average about 14% under the measured ones, so the speeds are probably a little low.", "longitudinal_and_transverse_speeds_km_per_s": [2.52, 1.37], "at_300_k_w_per_m_k": 0.32, "at_high_temperature_w_per_m_k": 0.32}, "thermodynamics": {"method": "Our harmonic sums over the same r²SCAN+rVV10 modes of our DFT code, at constant volume.", "known_error": "They weren't checked against measurements. They leave out anharmonicity, expansion, the glass transition and the configurational entropy.", "heat_capacity_j_per_g_k": {"100 K": 0.273, "150 K": 0.355, "200 K": 0.406, "250 K": 0.437, "300 K": 0.457, "400 K": 0.478, "500 K": 0.489, "600 K": 0.495}, "vibrational_entropy_at_300_k_j_per_k_and_mole_of_atoms": 32.7, "zero_point_energy_mev_per_atom": 39.3}, "vibrations": {"method": "Our sums over the same harmonic r²SCAN+rVV10 modes and Allen–Feldman diffusivities of our DFT code, with the cells pooled. A participation ratio is 1 where all atoms share a mode's energy equally.", "known_error": "They weren't checked against measurements. In four cells of various glasses, VASP's wavenumbers agreed within about 5 cm⁻¹ (root mean square). So small a cell describes the lowest band poorly, and overstates a localised mode's participation ratio.", "columns": ["per cent of the modes", "their mean diffusivity in mm²/s", "per cent of the conductivity at 300 K", "their mean participation ratio at Γ", "per cent of the infrared intensity at Γ, by the Born charges of cells 1, 2, 3, 4 and 6"], "by_wavenumber_per_cm": {"0 to 50": [10.2, 0.416, 33.6, 0.45, 0.7], "50 to 100": [15.9, 0.233, 29.0, 0.45, 1.7], "100 to 150": [16.6, 0.135, 17.3, 0.41, 3.6], "150 to 200": [12.6, 0.066, 6.3, 0.27, 5.1], "200 to 250": [4.8, 0.018, 0.6, 0.09, 2.8], "250 to 300": [2.8, 0.034, 0.7, 0.07, 13.2], "300 to 350": [13.5, 0.058, 5.1, 0.18, 36.0], "350 to 400": [16.6, 0.059, 5.9, 0.22, 27.8], "400 to 450": [6.8, 0.04, 1.6, 0.14, 9.1], "450 to 500": [0.2, 0.0, 0.0, 0.02, 0.1]}}, "dielectric_response": {"method": "Perturbation theory in r²SCAN+rVV10 by our DFT code, on one shifted k-point, with the ions' part from the harmonic modes at Γ. One soft mode can dominate that part in a cell, so these are medians over cells 1, 2, 3, 4 and 6.", "known_error": "These weren't checked against measurements, and defect levels in a quenched cell's gap can inflate them. In 99 chalcogenide cells the electronic constant was a median 6% above that of a method in VASP, and the static one 9%.", "electronic_dielectric_constant": 5.41, "static_dielectric_constant": 7.96, "mean_born_charges_e": {"As": 1.57, "Ge": 2.58, "S": -1.29}}, "run_times": ["r²SCAN+rVV10 relaxation, perturbation theory with a field and Allen–Feldman sums in our DFT code, 5 runs (100 atoms): 643 to 864 s each on 16 vCPUs (AMD EPYC).", "r²SCAN+rVV10 relaxation, perturbation theory and Allen–Feldman sums in our DFT code (100 atoms): 689 s on 16 vCPUs (AMD EPYC)."]}